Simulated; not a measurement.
{"formula": "ZnPt(CN)4", "space_group": "P4_2/mcm", "property": "large polarons", "method": {"name": "r²SCAN, by Fröhlich's model and Feynman's solution of it, from the band masses, the Born charges and the vibrations at Γ", "program": "dft", "known_error": "In our tests on six simple semiconductors and halides, the electrons' coupling lay within 20% of the value that follows from measurements in five (listed by Devreese, arXiv:cond-mat/0004497) and was half of it in CuCl (whose measured phonon we took from memory), and holes, edges of d or f bands and compounds of Pb, Bi or Po weren't tested."}, "notes": ["Spin–orbit coupling is left out. Where an edge is made of the levels of Pt, other than s levels, it can change that carrier's mass severalfold, and the other values change with the mass.", "Masses are in electron masses, at the polar phonons' energy from each band edge, and α is the Fröhlich coupling. The model leaves out short-range forces, which can trap a carrier whatever its α.", "The remaining notes are on the crystal's structure and ground state.", "The gap in r²SCAN is typically 20 to 30% too narrow, by our tests.", "With spin–orbit coupling a gap in r²SCAN is usually too narrow, so it needn't be nearer the real one than the gap without."], "values": {"electron_frohlich_coupling": 3.55, "electron_polaron_binding_meV": 134, "electron_polaron_mass_m_e": null, "hole_frohlich_coupling": null, "hole_polaron_binding_meV": null, "hole_polaron_mass_m_e": null, "mean_longitudinal_polar_phonon_meV": 36}, "structure": {"cell": {"a": 5.357, "c": 13.429}, "sites": [["Zn", "2b", 0, 0, 0.25], ["Pt", "2c", 0.5, 0.5, 0], ["C", "8o", 0.3154, 0.3154, 0.1033], ["N", "8o", 0.2055, 0.2055, 0.1631]], "relaxed_in": "r²SCAN", "starting_structure": "a measured one from the Crystallography Open Database"}, "ground_state": {"method": "r²SCAN", "program": "dft", "energy_above_hull_meV_per_atom": 225, "magnetic_order": "none"}, "notes_on_the_results": {"notes": ["ε∞ is 2.68 and ε₀ is 3.41, and 1/ε∞ − 1/ε₀, as a mean over directions, is 0.0800. The longitudinal polar modes that screen most lie between 27 and 64 meV.", "Electrons, at Z: the conductivity mass is 4.3, and α uses ⟨√m⟩² = 4.7, over 2 bands. Summed over the polar modes, α is 3.55, and with a mean phonon of 36 meV the length √(ħ/2mω) is 4.7 Å. The polaron is bound by 134 meV, and its mass is 10. With the band's anisotropy, the coupling adds to the polaron's mass, to first order, as α = 3.94 would in a round band. The bands' mixing, which is left out, would make the polaron heavier. By direction and band, the masses run from about 1.3 to 15 or more, so one mass stands for them only roughly. So heavy a carrier, with so short a length, may really be a small polaron, which this model doesn't describe. The band is no ellipsoid, and by a rough estimate its warping could change the polaron's mass by over a fifth. So the polaron's mass counts as no value. Another valley at A, 0.05 eV further from the gap, is left out.", "Holes, at M: by our interpolation, one of their bands is flat, or curves the other way, in some direction, so no mass is given, and the model isn't applied.", "Each band within 0.12 eV of an edge is calculated out to 0.4 Å⁻¹ from it, and interpolated smoothly between the calculated directions. The conductivity mass is from the carriers' mean squared speed in those bands, by Boltzmann's weights. Their kT is set to two fifths of the phonons' energy, so that a parabolic band's current would be carried at that energy.", "For the coupling and the range of masses, a band is taken as a parabola in each direction, which understates α and the polaron's mass where it flattens further out. Where it doesn't reach the phonons' energy, the parabola is fitted where it comes nearest to that, and is rough. In the coupling, a split-off band counts by its Boltzmann factor at 300 K, or is left out if it's over 0.04 eV away and flat in some direction. A polaron's mass is the conductivity mass times the factor that Feynman's whole solution gives for the ellipsoid that best fits its band."]}, "run_times": {"this_property": ["r²SCAN DFPT Γ-point phonons, permittivity and Born charges with their ground state (20 atoms, 32 k-points, further k-points of its own for the field's response): 36 s on 16 vCPUs (AMD EPYC).", "r²SCAN single point with band energies, 2 runs (20 atoms, 32 k-points, bands at 49 k-points): 8 to 9 s each on 16 vCPUs (AMD EPYC).", "r²SCAN single point with band energies, 5 runs (20 atoms, 32 k-points): from 13 s to 17 s (both of those: bands at 7 k-points) on 4 vCPUs (AMD EPYC), summing to 73 s.", "Together these used 19 vCPU-minutes."]}}